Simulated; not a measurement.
{"formula": "MgMo2O5", "space_group": "Cmcm", "property": "band gap", "method": {"name": "HSE06, without phonons or spin–orbit coupling", "program": "dft", "known_error": "In our one test on a magnet of a 4d or 5d metal HSE06's gap was about 2 eV wider than the measured one, and in 44 magnetic insulators of 3d metals it missed by 0.7 eV on average."}, "notes": ["Those differ slightly, which adds to the error of any difference between the runs, and can by itself fail a check.", "Whether the gap is direct is judged in the zone of the magnetic cell, which is twice as large as the crystal's primitive cell and folds its bands.", "An atomic sphere holds only a third to three quarters of a 4d or 5d ion's spin.", "The remaining notes are on the crystal's structure and ground state.", "The gap in r²SCAN+U may be too narrow, but a U on Mo or W can also open a gap in a crystal that is really a metal.", "r²SCAN+U can choose the wrong magnetic order, or give one to a crystal that really has none."], "caution": "Some of these results are doubtful; see the notes after them.", "values": {"band_gap_eV": 1.89, "gap_type": "indirect, but nearly direct", "least_direct_gap_eV": 1.91, "sizes_of_the_largest_moments_within_atomic_spheres_μB": {"Mo": 0.98}}, "structure": {"cell": {"a": 3.812, "b": 10.216, "c": 10.335}, "sites": [["Mg", "4c", 0, 0.1883, 0.25], ["Mo", "8f", 0, 0.1332, 0.5689], ["O", "4c", 0, 0.7693, 0.25], ["O", "8f", 0, 0.0448, 0.1152], ["O", "8f", 0, 0.3113, 0.0607]], "relaxed_in": "r²SCAN+U (U = 2.7 eV on Mo)", "starting_structure": "a calculated one from the Alexandria database"}, "ground_state": {"method": "r²SCAN+U", "program": "dft", "energy_above_hull_meV_per_atom": 95, "band_gap_eV": 1.68, "magnetic_order": "antiferromagnetic"}, "notes_on_the_results": {"notes": ["HSE06 can hold up moments and open a false gap in a compound of a 4d or 5d metal that is really a metal, as many ruthenates and molybdates are.", "The remaining notes are on the crystal's structure and ground state.", "A U works against bonds between atoms of Mo or W, and favours moments in their place: in our tests with r²SCAN, it removed the pairs of MoO₂'s measured structure, and took the real La₂Mo₂O₇ from 9 to 67 meV per atom above the hull. Here such atoms have moments and lie near enough to bond, so those moments, the structure and any gap may be false, and the crystal may seem more stable than it is."]}, "run_times": {"this_property": ["HSE06 single point with band energies (32 atoms, 24 k-points, bands at 5 k-points, spin-polarised): 1.9 min on 16 vCPUs (AMD EPYC).", "PBEsol+U single point, 2 runs (32 atoms, 6 k-points, spin-polarised): 10 to 12 s each on 4 vCPUs (AMD EPYC).", "PBEsol+U search for the lowest filling of the orbitals (32 atoms, 6 k-points, spin-polarised, light settings): 66 s on 4 vCPUs (AMD EPYC).", "HSE06 single point with band energies (32 atoms, 24 k-points, bands at 5 k-points, spin-polarised): 8.0 min on 16 vCPUs (AMD EPYC).", "Together these used 2.7 vCPU-hours."]}}